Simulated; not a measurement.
{"formula": "BaNi5Ge2", "space_group": "Immm", "property": "relaxed structure and formation energy", "method": {"name": "r²SCAN", "program": "dft", "known_error": "On alloys and other crystals with few anions or none in our tests, it missed measured formation enthalpies by 0.05 eV per atom and volumes by 1.5% on average. Its competing phases and elements may have used any of our builds. Put on one zero, their energies agreed within 0.13 meV per atom in nine of ten, but about one magnetic run in fifty ended in another state."}, "notes": ["A learned potential took the relaxation's first steps, and DFT finished it. No distortion of lower symmetry was looked for, except any that an order of spins or orbitals brings, so the crystal may be unstable against one.", "The hull is built from a list of measured and predicted phases of these elements, in the same method. Most of those were relaxed by a learned potential and then loosely by DFT, which in a few left the potential's cell as it was.", "In our tests the cohesive energies of 22 transition metals missed by 0.4 eV per atom on average, and a compound carries its elements' errors in proportion.", "The states at the Fermi level are averaged over about 0.1 eV.", "A label such as Ni1 counts that element's sites, in the structure's order.", "The formation energy is relative to bcc Ba, ferromagnetic fcc Ni and diamond Ge.", "Our list of phases has no other structure of this formula, so none was compared."], "structure": {"cell": {"a": 3.773, "b": 6.707, "c": 9.765}, "sites": [["Ba", "2a", 0, 0, 0], ["Ni", "2d", 0.5, 0, 0.5], ["Ni", "8l", 0, 0.1825, 0.3438], ["Ge", "4j", 0.5, 0, 0.2648]], "relaxed_in": "r²SCAN", "before_relaxation": {"source": "a guess, made by putting other elements into a known structure and scaling its cell", "space_group": "Immm", "cell": {"a": 3.746, "b": 6.881, "c": 9.572}, "sites": [["Ba", "2a", 0, 0, 0], ["Ni", "2d", 0.5, 0, 0.5], ["Ni", "8l", 0, 0.1856, 0.3574], ["Ge", "4j", 0.5, 0, 0.2511]]}}, "values": {"formation_energy_eV_per_atom": -0.167, "energy_above_hull_meV_per_atom": 161, "cohesive_energy_eV_per_atom": 4.3, "band_gap_eV": 0.0, "states_at_fermi_level_per_eV_per_atom": 0.63, "unenhanced_sommerfeld_coefficient_mJ_per_K2_per_mol_of_atoms": 1.47, "density_g_per_cm3": 7.74, "volume_Å3_per_atom": 15.44, "magnetic_order": "none", "dimensions_of_bonding": 3, "is_polar": false, "nearest_neighbours_Å": {"Ni–Ge": 2.3, "Ba–Ge": 3.2}, "neighbours": {"Ba": "4 Ge at 3.20 Å, 14 Ni (8 at 3.23, 2 at 3.35 and 4 at 3.57 Å) and 2 Ba at 3.77 Å", "Ni1": "2 Ge at 2.30 Å (180° apart), 8 Ni at 2.72 Å and 2 Ba at 3.35 Å", "Ni2": "3 Ge at 2.38 Å, 6 Ni at 2.45 to 3.05 Å and 3 Ba (2 at 3.23 and 1 at 3.57 Å)", "Ge": "7 Ni (1 at 2.30 and 6 at 2.38 Å) and 2 Ba at 3.20 Å"}, "shortest_distances_of_other_pairs_Å": {"Ge–Ge": 3.77}, "lowest_mixture_of_other_formulas": [{"formula": "Ni3Ge", "space_group": "Pm-3m", "share_of_atoms": 0.5, "formation_energy_eV_per_atom": -0.244, "structure_is_from": "the Materials Project"}, {"formula": "BaNiGe", "space_group": "Pnma", "share_of_atoms": 0.375, "formation_energy_eV_per_atom": -0.548}, {"formula": "Ni", "share_of_atoms": 0.125}], "energy_above_that_mixture_meV_per_atom": 161}, "notes_on_the_results": {"notes": ["No lower state came from starting with parallel or opposed spins."]}, "run_times": {"relaxation_and_ground_state": ["The learned potential PET-OMat, first guess at the structure, which DFT may not use (8 atoms): 8 s on 4 vCPUs (AMD EPYC).", "r²SCAN single point, 10 runs (8 atoms): from 9 s (288 k-points, light settings) to 27 s (288 k-points, spin-polarised, light settings) on 4 vCPUs (AMD EPYC), summing to 3.1 min.", "r²SCAN single point (16 atoms, 144 k-points, spin-polarised, light settings): 13 s on 16 vCPUs (AMD EPYC).", "r²SCAN relaxation (8 atoms, 288 k-points, 6 steps): 8 s on 16 vCPUs (AMD EPYC).", "r²SCAN single point with band energies (8 atoms, 384 k-points, bands at 300 k-points): 13 s on 16 vCPUs (AMD EPYC).", "Together these used 22 vCPU-minutes."]}}